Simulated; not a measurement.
{"formula": "LiNbF6", "space_group": "R-3", "property": "surface energy and band edges", "of": {"face": "(2 -1 -1 6)", "termination": "half a plane of F, with F at 1.35 Å, 2 F at 1.69 Å, LiNb at 1.84 Å, half a plane of F at 2.01 Å and F at 2.32 Å beneath it as cut"}, "method": {"name": "r²SCAN on a slab, with HSE06 for the band edges that are marked so", "program": "dft", "known_error": "In our tests on ten faces, ionisation energies were on average 0.4 eV off in HSE06 and 0.8 in r²SCAN, and up to 1.1 and 1.7 too low (MgO), and seven faces' affinities 0.3 and 0.4 eV off on average, and up to 0.9 and 1.2; the surface energy is untested."}, "notes": ["The band edges are the crystal's own, and leave out the face's states in the gap.", "The cut isn't flat, but goes round some atoms.", "The cut breaks 9.6 Li–F (2.01 Å) bonds per nm², for the two new faces together.", "The slab is bare and stoichiometric. A learned potential (PET-OMat) chose its cut and starting positions, from which r²SCAN relaxed it, with its middle held. A reconstruction may have been missed.", "The remaining notes are on the crystal's structure and ground state.", "The gap of a halide in r²SCAN is typically 25 to 35% too narrow, by our tests."], "caution": "Some of these results are doubtful; see the notes after them.", "structure": {"cell": {"a": 5.203, "c": 13.611}, "sites": [["Li", "3a", 0, 0, 0], ["Nb", "3b", 0, 0, 0.5], ["F", "18f", 0.0091, 0.4027, 0.2475]], "relaxed_in": "r²SCAN", "starting_structure": "a calculated one from the Materials Project", "slab": {"atoms": 80, "thickness_A": 17.1, "surface_cell": {"a": 7.53, "b": 9.01, "gamma": 113.5}}}, "values": {"surface_energy_J_per_m2": 0.21, "ionisation_energy_eV": 10.89, "electron_affinity_eV": 4.76, "ionisation_energy_hse06_eV": 12.05, "electron_affinity_hse06_eV": 4.44, "gap_at_face_eV": 5.76, "filled_surface_states_above_valence_top_eV": 0.37, "tensile_surface_stress_averaged_over_directions_N_per_m": 0.1, "outer_atoms_move_out_from_slab_middle_A": {"F": 0.09}}, "ground_state": {"method": "r²SCAN", "program": "dft", "energy_above_hull_meV_per_atom": 0, "magnetic_order": "none"}, "notes_on_the_results": {"notes": ["The gap is wider than any in our tests, so the band edges may be off by more than in those."]}, "run_times": {"this_property": ["The learned potential PET-OMat, first guess at the structure, which DFT may not use (8 atoms): 12 s on 4 vCPUs (AMD EPYC).", "The learned potential PET-OMat, screening and relaxations of candidate slabs, 3 runs (at most 128 atoms): from 1.7 min (1 face) to 7.7 min (14 faces) on 16 vCPUs, summing to 13 min.", "r²SCAN relaxation in a fixed cell, 6 runs (cell with vacuum): from 13 s (24 atoms, 12 k-points, 6 steps) to 53 s (56 atoms, 6 k-points, 6 steps) on 16 vCPUs (Intel Xeon), summing to 3.5 min.", "r²SCAN single point, 6 runs: from 7 s (8 atoms, 108 k-points) to 38 s (24 atoms, 16 k-points, cell with vacuum) on 4 vCPUs (Intel Xeon), summing to 2.0 min.", "r²SCAN single point, 6 runs (cell with vacuum): from 11 s (40 atoms, 16 k-points) to 36 s (48 atoms, 12 k-points) on 16 vCPUs, summing to 1.9 min.", "r²SCAN single point with band energies, 3 runs (cell with vacuum): from 43 s (40 atoms, 16 k-points, bands at 38 k-points) to 52 s (80 atoms, 9 k-points, bands at 17 k-points) on 16 vCPUs (Intel Xeon), summing to 2.4 min.", "r²SCAN single point with band energies (8 atoms, 4×4×4 k-mesh, bands at 1 k-point): 10 s on 4 vCPUs (Intel Xeon).", "HSE06 single point with band energies (8 atoms, 4×4×4 k-mesh, bands at 1 k-point): 10 s on 16 vCPUs (AMD EPYC).", "HSE06 single point, 3 runs (cell with vacuum): from 32 s (24 atoms, 9 k-points) to 71 s (56 atoms, 4 k-points) on 16 vCPUs (Intel Xeon), summing to 2.5 min.", "Together these used 6.4 vCPU-hours.", "These runs were for 3 cuts of its faces together."]}}